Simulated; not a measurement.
{"formula": "Y2MgCoO6", "space_group": "P2_1/c", "property": "relaxed structure and formation energy", "method": {"name": "r²SCAN+U (U = 2.3 eV on Co)", "program": "dft", "known_error": "On oxides and halides with a U in our tests, it missed measured formation enthalpies by 0.03 eV per atom and volumes by 1% on average. Its competing phases and elements may have used any of our builds. Put on one zero, their energies agreed within 0.13 meV per atom in nine of ten, but about one magnetic run in fifty ended in another state."}, "notes": ["A learned potential took the relaxation's first steps, and DFT finished it. No distortion of lower symmetry was looked for, except any that an order of spins or orbitals brings, so the crystal may be unstable against one.", "The hull is built from a list of measured and predicted phases of these elements, in the same method. Most of those were relaxed by a learned potential and then loosely by DFT, which in a few left the potential's cell as it was.", "The energies of the metals with a U, and of O₂, F₂ and Cl₂, each have a shift that is fitted to measured formation enthalpies.", "A label such as O1 counts that element's sites, in the structure's order.", "The formation energy is relative to hcp Y (ferromagnetic in r²SCAN, unlike the real metal; the moments lower that metal by about 40 meV per Y atom), hcp Mg, Co's fitted energy and O₂'s fitted energy.", "Our list of phases has no other structure of this formula, so none was compared.", "Its gap is called direct or indirect in the zone of the magnetic cell, which is twice as large as the crystal's primitive cell and folds its bands.", "In our tests on oxides, the gap in r²SCAN with a U missed measured ones by 0.5 eV on average, and was about as often too wide as too narrow.", "r²SCAN+U can choose the wrong magnetic order, or give one to a crystal that really has none."], "caution": "Some of these results are doubtful; see the notes after them.", "values": {"formation_energy_eV_per_atom": -2.9, "energy_above_hull_meV_per_atom": 16, "band_gap_eV": 1.76, "gap_is_direct": true, "least_direct_gap_eV": 1.76, "density_g_per_cm3": 5.54, "volume_Å3_per_atom": 10.71, "magnetic_order": "antiferromagnetic", "kind_of_order_is_decided_in_this_method": true, "net_moment_μB_per_formula_unit": 0.0, "dimensions_of_bonding": 3, "is_polar": false, "nearest_neighbours_Å": {"Co–O": 1.87, "Mg–O": 2.02, "Y–O": 2.25}, "neighbours": {"Y": "8 O at 2.25 to 2.63 Å [1 more O at 3.09 Å]", "Mg": "6 O (2 at 2.02 and 4 at 2.05 Å) [MgO₆ octahedron]", "Co": "6 O (2 at 1.87, 2 at 1.88 and 2 at 1.90 Å) [CoO₆ octahedron]", "O1": "1 Co at 1.87 Å, 1 Mg at 2.02 Å and 2 Y at 2.25 and 2.29 Å", "O2": "1 Co at 1.88 Å, 1 Mg at 2.05 Å and 3 Y (1 at 2.28, 1 at 2.48 and 1 at 2.60 Å)", "O3": "1 Co at 1.90 Å, 1 Mg at 2.05 Å and 3 Y (1 at 2.29, 1 at 2.45 and 1 at 2.63 Å)"}, "shortest_distances_of_other_pairs_Å": {"Y–Mg": 3.02, "Y–Co": 3.03, "Y–Y": 3.67, "Mg–Co": 3.73}, "lowest_mixture_of_other_formulas": [{"formula": "MgCo2O4", "space_group": "Fd-3m", "share_of_atoms": 0.35, "formation_energy_eV_per_atom": -1.78, "structure_is_from": "the Materials Project"}, {"formula": "Y2O2(O2)", "space_group": "C2/m", "share_of_atoms": 0.3, "formation_energy_eV_per_atom": -3.329, "structure_is_by_analogy": true}, {"formula": "Y2O3", "space_group": "Ia-3", "share_of_atoms": 0.25, "formation_energy_eV_per_atom": -3.96, "structure_is_from": "the Materials Project"}, {"formula": "MgO", "space_group": "Fm-3m", "share_of_atoms": 0.1, "formation_energy_eV_per_atom": -3.047, "structure_is_from": "the Materials Project"}], "energy_above_that_mixture_meV_per_atom": 16}, "structure": {"cell": {"a": 5.219, "b": 5.494, "c": 9.104, "beta": 124.88}, "sites": [["Y", "4e", 0.2659, 0.0667, 0.7488], ["Mg", "2a", 0, 0, 0], ["Co", "2d", 0.5, 0, 0.5], ["O", "4e", 0.1617, 0.0318, 0.2608], ["O", "4e", 0.2563, 0.6892, 0.0491], ["O", "4e", 0.3693, 0.2108, 0.054]], "relaxed_in": "r²SCAN+U (U = 2.3 eV on Co)", "before_relaxation": {"source": "a calculated one from the Alexandria database", "space_group": "P2_1/c", "cell": {"a": 5.273, "b": 5.558, "c": 9.193, "beta": 124.88}, "sites": [["Y", "4e", 0.2674, 0.068, 0.7488], ["Mg", "2a", 0, 0, 0], ["Co", "2d", 0.5, 0, 0.5], ["O", "4e", 0.158, 0.0344, 0.2606], ["O", "4e", 0.2576, 0.6898, 0.0504], ["O", "4e", 0.3703, 0.2116, 0.0552]]}}, "notes_on_the_results": {"notes": ["Through its 8 O, Y shares faces with 1 Mg and 1 Co, edges with 4 Y, 2 Mg and 2 Co, and corners with 6 Y, 1 Mg and 1 Co. Through its 6 O, Mg shares faces with 2 Y, edges with 4 Y, and corners with 2 Y and 6 Co. Through its 6 O, Co shares faces with 2 Y, edges with 4 Y, and corners with 2 Y and 6 Mg.", "Occupations of the d shells' natural orbitals, out of 1 for each spin, with U = 2.3 eV on Co: Co, majority 1.00 × 3, 0.53 × 2 and minority 1.00 × 2, 0.42, 0.40, 0.20.", "The electrons with a U may settle in several states, and this is the lowest that a search found in this cell."]}, "run_times": {"relaxation_and_ground_state": ["The learned potential PET-OMat, first guess at the structure, which DFT may not use (20 atoms): 12 s on 4 vCPUs (Intel Xeon).", "r²SCAN+U single point, 13 runs: from 11 s (20 atoms, 48 k-points, light settings) to 37 s (40 atoms, 12 k-points, spin-polarised, light settings) on 4 vCPUs (AMD EPYC), summing to 4.8 min.", "r²SCAN+U single point, 22 runs (spin-polarised): from 8 s (20 atoms, 64 k-points, light settings) to 59 s (40 atoms, 96 k-points) on 16 vCPUs (AMD EPYC), summing to 8.2 min.", "r²SCAN+U search for the lowest filling of the orbitals, 2 runs (spin-polarised, light settings): 29 s (40 atoms, 9 k-points) and 6.2 min (20 atoms, 12 k-points) on 4 vCPUs (AMD EPYC).", "r²SCAN+U relaxation, 3 runs (spin-polarised): from 15 s (20 atoms, 48 k-points, 5 steps) to 70 s (40 atoms, 36 k-points, 9 steps) on 16 vCPUs (AMD EPYC), summing to 1.7 min.", "r²SCAN+U single point with band energies, 2 runs (40 atoms, 96 k-points, spin-polarised): 60 s (bands at 21 k-points) and 72 s (bands at 72 k-points) on 16 vCPUs (AMD EPYC).", "Together these used 4.0 vCPU-hours."]}}